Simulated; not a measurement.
{"formula": "CsKB8O12F2", "space_group": "P321", "property": "refractive index and optical absorption", "method": {"name": "r²SCAN by independent particles, moved to HSE06's gap, without excitons, local fields, phonons or spin–orbit coupling", "program": "dft", "known_error": "In our tests on 54 crystals with direct gaps over 1.2 eV, it missed the refractive index measured below the gap by 3% on average, while Abbe numbers were about a quarter too high, and absorption near the edge was often only half the measured."}, "notes": ["The onsets share the error of HSE06's gap. In our tests on 19 crystals other than halides to which it gave over 6 eV, HSE06 missed the measured gap, mostly an edge of absorption, by 0.65 eV on average, and was usually too narrow.", "The remaining notes are on the crystal's structure and ground state.", "The gap in r²SCAN is typically 20 to 30% too narrow, by our tests."], "structure": {"cell": {"a": 6.619, "c": 7.608}, "sites": [["Cs", "1a", 0, 0, 0], ["K", "1b", 0, 0, 0.5], ["B", "2d", "1/3", "2/3", 0.237], ["B", "6g", 0.0976, 0.5964, 0.7024], ["O", "6g", 0.1255, 0.67, 0.2956], ["O", "6g", 0.168, 0.4325, 0.7001], ["F", "2d", "1/3", "2/3", 0.0488]], "relaxed_in": "r²SCAN", "starting_structure": "a calculated one from the Open Quantum Materials Database"}, "values": {"refractive_index_at_long_wavelengths": 1.53, "electronic_permittivity": 2.35, "refractive_index_at_589_nm": 1.54, "refractive_index_at_589_nm_by_polarisation": {"across c": 1.57, "along c": 1.48}, "birefringence_at_long_wavelengths": 0.086, "birefringence_at_589_nm": 0.089, "abbe_number": 86, "onset_of_direct_absorption_at_1_per_μm_eV": 8.88, "onset_above_band_gap_eV": 0.77, "onset_of_direct_absorption_at_10_per_μm_eV": 9.18, "direct_absorption_at_589_nm_per_μm": 0, "efficiency_of_an_ideal_solar_cell_0.5_μm_thick_by_direct_absorption_percent": 0.0}, "ground_state": {"method": "r²SCAN", "program": "dft", "energy_above_hull_meV_per_atom": 0, "magnetic_order": "none"}, "notes_on_the_results": {"notes": ["Every transition is moved up by 1.16 eV, which makes the least direct gap 8.36 eV, as in HSE06. The band gap in HSE06 is 8.12 eV, and without phonons nothing is absorbed between the two.", "The transition across r²SCAN's least direct gap, at Γ, is weak: its Kane energy 2|p|²/m is 0.08 eV, as a mean over polarisations (0.12 across c and 0.00 along c). That is summed over the 2 transitions within about 0.03 eV of the lowest. The first transition at that point whose mean Kane energy is 1 eV or more lies 0.51 eV higher.", "Direct absorption that is under 1 per μm, but can still matter in a thick piece, begins at the least direct gap of 8.36 eV.", "Some polarisation reaches 1 per μm at 8.86 eV, and at 9.04 eV all of them do, a spread of 0.19 eV. By axis, it is first reached at 8.86 eV across c and 9.04 eV along c.", "Up to 15 eV, the mean ε₂, smoothed by 0.1 eV, has peaks of 2.5 at 9.6 eV, 2.8 at 10.2 eV and 2.0 at 11.4 eV."]}, "run_times": {"this_property": ["HSE06 single point with band energies (24 atoms, 18 k-points, bands at 2 k-points): 28 s on 16 vCPUs (Intel Xeon).", "r²SCAN single point with independent-particle optics (24 atoms, 72 k-points, 138 bands, k·p interpolation between the k-points): 2.0 min on 4 vCPUs (Intel Xeon).", "r²SCAN single point with independent-particle optics (24 atoms, 72 k-points, 1 k-point for the optics, 50 empty bands): 40 s on 4 vCPUs (Intel Xeon).", "Together these used 18 vCPU-minutes."]}}